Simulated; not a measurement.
{"formula": "FeSbAs", "space_group": "P2_1/c", "property": "Mössbauer parameters", "of": {"nucleus": "121Sb"}, "method": {"name": "r²SCAN", "program": "dft", "known_error": "In our tests its isomer shifts missed 16 measured ones by 0.5 mm/s on average, and its quadrupole couplings missed 83 measured ones of various elements, three of them Sb's, by 10% in the median."}, "notes": ["The parameters are for atoms at rest. Velocities are for the γ ray of 37.13 keV. The coupling is eQVzz, for the ground level's tabulated quadrupole moment Q of −543 mb (Stone, IAEA, INDC(NDS)-0833, 2021).", "The hyperfine field rests on the calculated magnetic order, leaves out its orbital and dipolar parts, and isn't given as a value. At Sb in Pd₂MnSb it was 15% too large (Phys. Rev. C 13, OSTI 7362589).", "The isomer shift is against InSb, from the density at the nucleus by a straight line that is fitted to the measured shifts of 16 sites. In our tests that line put InSb itself at +0.47 mm/s, and not at zero. How well it ranks similar crystals hasn't been tested.", "Spin–orbit coupling is left out, which can move the gradients at and beside Sb. In our tests it moved some heavy elements' by next to nothing, and Bi's in Bi₂Se₃ by over half.", "The gradients are those of the magnetic state, whose order, uneven filling of the orbitals or slight distortion can give a site a gradient or an asymmetry that the structure's symmetry forbids.", "A range runs over a site's atoms, which the magnetic state makes differ.", "The remaining notes are on the crystal's structure and ground state.", "r²SCAN puts the magnetic metals Cr, Fe and Co too low in energy beside many of their compounds, so one that has been made can seem unstable, most of all where that element is among its competing phases.", "r²SCAN can give a metal moments that are too large, or that the real one lacks, and can choose the wrong order."], "caution": "The crystal's structure or ground state is in some doubt; see the notes after the results.", "structure": {"cell": {"a": 6.51, "b": 6.256, "c": 6.327, "beta": 120.96}, "sites": [["Fe", "4e", 0.2254, 0.011, 0.496], ["Sb", "4e", 0.3415, 0.6339, 0.689], ["As", "4e", 0.1507, 0.1412, 0.8059]], "relaxed_in": "r²SCAN", "starting_structure": "a calculated one from the Alexandria database"}, "values": {"sites": {"Sb": {"isomer_shift_mm_per_s": {"from": -0.75, "to": -0.56}, "quadrupole_coupling_mm_per_s": {"from": 8.29, "to": 10.57}, "Vzz_1e21_V_per_m2": {"from": -24.1, "to": -18.9}, "asymmetry": {"from": 0.12, "to": 0.36}, "contact_hyperfine_field_T": null}}}, "ground_state": {"method": "r²SCAN", "program": "dft", "energy_above_hull_meV_per_atom": 47, "magnetic_order": "antiferromagnetic"}, "notes_on_the_results": {"notes": ["At Sb the calculation gives a contact hyperfine field of size 0.0 to 0.6 T.", "By Löwdin's projections, Sb's valence shell holds 1.71 s and 3.26 p electrons, of which the p orbital along the axis of Vzz holds 1.23 electrons, and the two across it 1.01 each on average. These counts move charge from anions to cations, so they compare only between sites with like neighbours, and to about 0.03 electron. In our tests such counts followed large changes of a gradient, but not always those of about 10%. In a few test crystals an s electron was worth about −19 mm/s of shift, and a p electron +1.", "The remaining notes are on the crystal's structure and ground state.", "In its magnetic order, a distortion strains the crystal by up to 0.2% and shifts atoms by up to 0.04 Å, which is averaged out in the structure that is given."]}, "run_times": {"this_property": ["r²SCAN single point with electric field gradients (24 atoms, 490 k-points, spin-polarised): 4.2 min on 32 vCPUs (AMD EPYC).", "r²SCAN single point with electric field gradients (24 atoms, 240 k-points, spin-polarised): 3.0 min on 16 vCPUs (AMD EPYC).", "r²SCAN single point (24 atoms, 240 k-points, spin-polarised): 4.5 min on 16 vCPUs (AMD EPYC).", "Together these used 4.3 vCPU-hours."]}}